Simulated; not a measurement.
{"formula": "Eu3P6O6N8", "space_group": "P-3", "property": "relaxed structure and formation energy", "method": {"name": "r²SCAN", "program": "dft", "known_error": "On compounds other than oxides and halides in our tests, it missed measured formation enthalpies by 0.06 eV per atom and volumes by 1.6% on average. Its competing phases and elements may have used any of our builds. Put on one zero, their energies agreed within 0.13 meV per atom in nine of ten, but about one magnetic run in fifty ended in another state."}, "notes": ["A learned potential took the relaxation's first steps, and DFT finished it. No distortion of lower symmetry was looked for, except any that an order of spins or orbitals brings, so the crystal may be unstable against one.", "The hull is built from a list of measured and predicted phases of these elements, in the same method. Most of those were relaxed by a learned potential and then loosely by DFT, which in a few left the potential's cell as it was.", "A label such as Eu1 counts that element's sites, in the structure's order.", "Our list of phases has no other structure of this formula, so none was compared.", "r²SCAN can make the volume of a compound of divalent Eu 5% too small.", "r²SCAN can choose the wrong magnetic order, or give one to a crystal that really has none."], "caution": "Some of these results are doubtful; see the notes after them.", "values": {"formation_energy_eV_per_atom": -1.74, "energy_above_hull_meV_per_atom": 0, "cohesive_energy_eV_per_atom": 5.31, "band_gap_eV": 1.32, "gap_is_direct": false, "least_direct_gap_eV": 1.34, "density_g_per_cm3": 5.09, "volume_Å3_per_atom": 12.06, "magnetic_order": "ferromagnetic", "kind_of_order_is_decided_in_this_method": false, "net_moment_μB_per_formula_unit": 21.0, "dimensions_of_bonding": 3, "is_polar": false, "nearest_neighbours_Å": {"P–O": 1.53, "P–N": 1.6, "Eu–O": 2.62}, "neighbours": {"Eu1": "6 O at 2.62 Å and 6 N at 3.31 Å", "Eu2": "6 O (3 at 2.66 and 3 at 2.88 Å) and 4 N (1 at 2.77 and 3 at 2.87 Å) [1 more N at 3.24 Å]", "P": "1 O at 1.53 Å and 3 N (1 at 1.60, 1 at 1.61 and 1 at 1.72 Å)", "O": "1 P at 1.53 Å and 3 Eu (1 at 2.62, 1 at 2.66 and 1 at 2.88 Å)", "N1": "3 P at 1.72 Å and 1 Eu at 2.77 Å", "N2": "2 P at 1.60 and 1.61 Å (126° apart) and 2 Eu at 2.87 and 3.31 Å"}, "shortest_distances_of_other_pairs_Å": {"Eu–P": 3.41}, "lowest_mixture_of_other_formulas": [{"formula": "Eu5(PO4)4", "space_group": "P-1", "share_of_atoms": 0.408, "formation_energy_eV_per_atom": -3.07, "structure_is_by_analogy": true}, {"formula": "EuP2N4", "space_group": "Ama2", "share_of_atoms": 0.342, "formation_energy_eV_per_atom": -1.012, "structure_is_from": "our own calculations"}, {"formula": "P3N5", "space_group": "C2/c", "share_of_atoms": 0.243, "formation_energy_eV_per_atom": -0.421, "structure_is_from": "the Materials Project"}, {"formula": "P", "share_of_atoms": 0.006}], "energy_above_that_mixture_meV_per_atom": -39}, "structure": {"cell": {"a": 7.305, "c": 6.001}, "sites": [["Eu", "1a", 0, 0, 0], ["Eu", "2d", "1/3", "2/3", 0.1184], ["P", "6g", 0.1762, 0.3982, 0.6107], ["O", "6g", 0.0737, 0.3649, 0.84], ["N", "2d", "1/3", "2/3", 0.5792], ["N", "6g", 0.028, 0.3302, 0.3929]], "relaxed_in": "r²SCAN", "before_relaxation": {"source": "a guess, made by putting other elements into another crystal's structure, and relaxing or resizing it with learned potentials", "space_group": "P-3", "cell": {"a": 7.276, "c": 6.018}, "sites": [["Eu", "1a", 0, 0, 0], ["Eu", "2d", "1/3", "2/3", 0.1162], ["P", "6g", 0.177, 0.3978, 0.611], ["O", "6g", 0.0743, 0.3635, 0.8399], ["N", "2d", "1/3", "2/3", 0.5822], ["N", "6g", 0.0292, 0.3305, 0.3942]]}}, "notes_on_the_results": {"notes": ["The lowest orders that were compared lie within 1 meV per magnetic atom of each other, so in this method the crystal would order only below about 10 K, if at all, unless other pairs of spins couple more strongly.", "Through its 6 O and 6 N, Eu1 shares faces with 6 Eu, edges with 6 P, and corners with 6 P. Through its 6 O and 4 N, Eu2 shares faces with 3 Eu, edges with 3 Eu and 3 P, and corners with 9 P. Through its 1 O and 3 N, P shares edges with 2 Eu, and corners with 4 Eu and 4 P (P–N–P 119 to 126°).", "The formation energy is relative to distorted bcc Eu (antiferromagnetic in r²SCAN), black P (measured enthalpies usually start from red P or else from white P, which lies higher), O₂ molecules and N₂ molecules.", "The relaxed crystal is itself among the listed phases, one built by analogy with a form of Sr₃P₆O₆N₈.", "The magnetic order is undecided, since the lowest states are too close to rank with confidence.", "The gap depends on the order: in r²SCAN and on the same k-points, another state, with opposed spins and no net moment, has a gap that is 0.12 eV wider.", "The band gap is indirect, from A to Γ. Both edges of the gap belong to the majority spin. The least direct gap within one spin lies at Γ. r²SCAN puts europium's filled 4f states too high, so the real gap may be much wider than r²SCAN's."]}, "run_times": {"relaxation_and_ground_state": ["The learned potential PET-OMat, first guess at the structure, which DFT may not use (23 atoms): 13 s on 4 vCPUs (AMD EPYC).", "r²SCAN single point, 15 runs (spin-polarised): from 6 s (23 atoms, 4×4×4 k-mesh, light settings) to 1.7 min (46 atoms, 90 k-points) on 16 vCPUs, summing to 6.5 min.", "r²SCAN relaxation (23 atoms, 4×4×4 k-mesh, spin-polarised, 6 steps): 17 s on 16 vCPUs (Intel Xeon).", "r²SCAN single point with band energies, 2 runs (23 atoms, 180 k-points, spin-polarised): 11 s (bands at 25 k-points) and 36 s (bands at 70 k-points) on 16 vCPUs.", "Together these used 2.0 vCPU-hours."]}}